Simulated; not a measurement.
{"formula": "AgSO4", "space_group": "C2/c", "property": "electronic permittivity and Born charges", "method": {"name": "HSE06 perturbation theory, with the ions held, on the structure from r²SCAN, in its magnetic order", "program": "dft", "known_error": "In our tests of HSE06 on 15 magnetic insulators, beside four in which it gave no value or didn't finish, the electronic permittivity was typically 6% from the measured one, and no crystal's mean error was much over 10%, except in two compounds of Eu, whose values were 20 and 51% too high, but no tested crystal had a moment on a 4d or 5d metal."}, "notes": ["The indices and the reflectance, at normal incidence, hold well below the gap and above the vibrations, and the polarisability is by Clausius and Mossotti's relation. A single permittivity is a mean over directions, and the single index and the reflectance follow from the mean electronic permittivity. The principal indices are listed lowest first, and the birefringence is their spread.", "Tensors have x along a and y in the plane of a and b, and a Born tensor is that of the atom at its site's listed position, with a row for each direction of the field. An element's sites are numbered in the structure's order.", "The structure's stability wasn't tested in HSE06.", "The remaining notes are on the crystal's structure and ground state.", "r²SCAN can choose the wrong magnetic order, or give one to a crystal that really has none."], "caution": "Some of these results are doubtful; see the notes after them.", "structure": {"cell": {"a": 13.017, "b": 13.772, "c": 9.507, "beta": 132.32}, "sites": [["Ag", "4a", 0, 0, 0], ["Ag", "4b", 0, 0.5, 0], ["Ag", "4c", 0.25, 0.25, 0], ["Ag", "4d", 0.25, 0.25, 0.5], ["S", "8f", 0.0285, 0.2356, 0.0556], ["S", "8f", 0.2294, 0.4764, 0.96], ["O", "8f", 0.0589, 0.2621, 0.9362], ["O", "8f", 0.0839, 0.1378, 0.1418], ["O", "8f", 0.0946, 0.3052, 0.2153], ["O", "8f", 0.1243, 0.2415, 0.5734], ["O", "8f", 0.133, 0.4282, 0.7718], ["O", "8f", 0.155, 0.4589, 0.4906], ["O", "8f", 0.1696, 0.0402, 0.5195], ["O", "8f", 0.1962, 0.1019, 0.894]], "relaxed_in": "r²SCAN", "starting_structure": "a calculated one from the Materials Cloud three-dimensional crystals database, as copied in the data set Massive Atomic Diversity"}, "values": {"electronic_permittivity": 4.63, "refractive_index": 2.15, "principal_refractive_indices": [1.92, 1.932, 2.545], "birefringence": 0.625, "reflectance_below_the_gap": 0.134, "electronic_polarisability_Å3_per_formula_unit": 10.3, "electronic_permittivity_tensor": [[6.47, 0, 0.03], [0, 3.69, 0], [0.03, 0, 3.73]], "born_charges_e": [{"site": "Ag1", "mean": 2.53, "tensor": [[3.38, -0.12, 0.27], [0.19, 2.63, 0.37], [0.41, 0.54, 1.57]]}, {"site": "Ag2", "mean": 2.56, "tensor": [[3.34, 0.19, -0.2], [-0.12, 1.54, 0.47], [-0.38, 0.34, 2.79]]}, {"site": "Ag3", "mean": 2.52, "tensor": [[3.23, -0.07, 0.09], [0.3, 2.98, 0.4], [-0.2, -0.43, 1.36]]}, {"site": "Ag4", "mean": 2.56, "tensor": [[3.23, 0.16, -0.13], [0.32, 1.5, 0.39], [0.23, -0.46, 2.94]]}, {"site": "S1", "mean": 4.83, "tensor": [[5.74, 0.58, 0.02], [-0.3, 4.76, -1.48], [-0.32, 1.85, 4.0]]}, {"site": "S2", "mean": 4.83, "tensor": [[6.05, 0.03, -0.1], [-0.11, 3.78, -1.81], [0.11, 1.57, 4.66]]}, {"site": "O1", "mean": -1.93, "tensor": [[-3.54, -0.54, 1.16], [-0.37, -1.01, 0.4], [0.57, -0.02, -1.23]]}, {"site": "O2", "mean": -1.67, "tensor": [[-0.99, -0.09, 0.01], [0.14, -3.15, 0.74], [-0.01, -0.66, -0.86]]}, {"site": "O3", "mean": -1.83, "tensor": [[-0.92, -0.01, -0.05], [0.12, -1.74, -0.4], [0.21, -1.01, -2.83]]}, {"site": "O4", "mean": -1.95, "tensor": [[-3.54, -0.18, -1.14], [-0.37, -1.0, -0.37], [-0.5, 0.22, -1.31]]}, {"site": "O5", "mean": -1.63, "tensor": [[-0.97, -0.02, -0.01], [0, -0.84, 0.57], [-0.06, -0.77, -3.09]]}, {"site": "O6", "mean": -1.96, "tensor": [[-3.69, -1.18, 0.41], [-0.54, -1.28, -0.16], [0.37, 0.37, -0.91]]}, {"site": "O7", "mean": -1.97, "tensor": [[-3.76, 1.21, -0.34], [0.48, -1.18, -0.19], [-0.37, 0.35, -0.96]]}, {"site": "O8", "mean": -1.82, "tensor": [[-0.97, -0.01, 0.01], [0.04, -2.67, 1.02], [-0.05, 0.39, -1.81]]}]}, "ground_state": {"method": "r²SCAN", "program": "dft", "energy_above_hull_meV_per_atom": 0, "magnetic_order": "ferrimagnetic"}, "notes_on_the_results": {"notes": ["Where the gap without exact exchange is narrow or closed, as it is here, HSE06's electronic permittivity can be far off.", "The remaining notes are on the crystal's structure and ground state.", "Its opposed Ag moments are equal, as in an antiferromagnet, and it counts as ferrimagnetic only because no symmetry relates their sites.", "Without a U, the gap in r²SCAN of a compound with moments on an open d shell can be several times too narrow."]}, "run_times": {"this_property": ["HSE06 single point (48 atoms, 16 k-points, spin-polarised): 2.0 min on 16 vCPUs (AMD EPYC).", "HSE06 DFPT permittivity and Born charges with their ground state (48 atoms, 16 k-points, spin-polarised): 1.8 h on 32 vCPUs (AMD EPYC).", "Together these used 59 vCPU-hours."]}}